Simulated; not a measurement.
{"formula": "K3Cu2O4", "space_group": "Cmcm", "property": "band gap", "method": {"name": "HSE06, without phonons or spin–orbit coupling", "program": "dft", "known_error": "In our tests on nine magnetic oxides of copper, HSE06's gap was always wider than the measured one, by 1.4 eV on average."}, "notes": ["Whether the gap is direct is judged in the zone of the magnetic cell, which is twice as large as the crystal's primitive cell and folds its bands.", "HSE06 can hold up moments and open a false gap in a compound of more than divalent copper that is really a metal.", "The remaining notes are on the crystal's structure and ground state.", "r²SCAN can choose the wrong magnetic order, or give one to a crystal that really has none."], "values": {"band_gap_eV": 2.14, "gap_type": "indirect", "least_direct_gap_eV": 2.19, "sizes_of_the_largest_moments_within_atomic_spheres_μB": {"Cu": 0.68}}, "structure": {"cell": {"a": 6.084, "b": 8.984, "c": 10.823}, "sites": [["K", "4c", 0, 0.304, 0.25], ["K", "8f", 0, 0.3474, 0.5678], ["Cu", "4a", 0, 0, 0], ["Cu", "4c", 0, 0.9361, 0.25], ["O", "16h", 0.2047, 0.0641, 0.6128]], "relaxed_in": "r²SCAN", "starting_structure": "a calculated one from the Materials Project"}, "ground_state": {"method": "r²SCAN", "program": "dft", "energy_above_hull_meV_per_atom": 0, "band_gap_eV": 0.53, "magnetic_order": "antiferromagnetic"}, "run_times": {"this_property": ["HSE06 single point with band energies (36 atoms, 12 k-points, bands at 8 k-points, spin-polarised): 1.7 min on 32 vCPUs (AMD EPYC)."]}}